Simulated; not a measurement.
{"formula": "SrCa5Se6", "space_group": "C2/m", "property": "band gap", "method": {"name": "HSE06, without phonons or spin–orbit coupling, but for the values that name the coupling", "program": "dft", "known_error": "In our tests on 150 semiconductors to which it gave 1 to 4 eV, HSE06 missed the measured gap by 0.3 eV on average, and was up to about 1 eV too narrow in ionic ones."}, "notes": ["HSE06's band edges were sought on its k-mesh, at points where the ground state's bands lie at or near their edges, and where its own levels pointed to a narrower gap. So a place that symmetry doesn't fix is usually taken from those bands, and is only rough.", "The change that spin–orbit coupling makes to the gap is from HSE06 made self-consistent with it.", "In our tests on 16 gaps under 4 eV, HSE06 with the coupling was 0.2 eV narrower than measured on average, and it can be 1 eV narrower in an ionic crystal.", "Coordinates of k are in the reciprocal axes of the conventional cell."], "structure": {"cell": {"a": 7.308, "b": 12.658, "c": 7.307, "beta": 109.48}, "sites": [["Sr", "2a", 0, 0, 0], ["Ca", "2d", 0, 0.5, 0.5], ["Ca", "4g", 0, 0.333, 0], ["Ca", "4h", 0, 0.1658, 0.5], ["Se", "4i", 0.256, 0, 0.7452], ["Se", "8j", 0.2447, 0.3295, 0.7458]], "relaxed_in": "r²SCAN+rVV10", "starting_structure": "a calculated one from the Alexandria database"}, "values": {"band_gap_eV": 2.98, "gap_type": "indirect", "valence_top_at": "Γ", "conduction_bottom_at": "zone-boundary point k = (0, 1, 0)", "least_direct_gap_eV": 3.67, "least_direct_gap_at": "near k = (0, 0.85, 0)", "band_gap_with_spin_orbit_eV": 2.83, "conduction_bottom_with_spin_orbit_at": "zone-boundary point k = (0.5, 0.5, −0.5)", "least_direct_gap_with_spin_orbit_eV": 3.58}, "ground_state": {"method": "r²SCAN+rVV10", "program": "dft", "energy_above_hull_meV_per_atom": 8, "band_gap_eV": 2.47, "magnetic_order": "none"}, "run_times": {"this_property": ["HSE06 single point with band energies, 2 runs (12 atoms): 28 s (18 k-points, bands at 5 k-points) and 40 s (36 k-points, bands at 3 k-points) on 16 vCPUs (AMD EPYC).", "r²SCAN+SOC single point with band energies (12 atoms, 3×3×3 k-mesh, with a search for the band edges over many further k-points): 13 s on 16 vCPUs (AMD EPYC).", "HSE06+SOC single point with band energies (12 atoms, 18 k-points, bands at 3 k-points): 97 s on 32 vCPUs (AMD EPYC).", "r²SCAN single point, 2 runs (12 atoms): 13 s (36 k-points) and 22 s (5×5×5 k-mesh) on 4 vCPUs (AMD EPYC).", "r²SCAN single point with band energies (12 atoms, 36 k-points, bands at 84 k-points): 15 s on 16 vCPUs (AMD EPYC).", "r²SCAN single point with band energies, 2 runs (12 atoms, 36 k-points): 18 s (bands at 30 k-points) and 23 s (bands at 34 k-points) on 4 vCPUs (AMD EPYC).", "Together these used 82 vCPU-minutes."]}}